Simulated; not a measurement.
{"formula": "Li2CeMnS4", "space_group": "Imma", "property": "refractive index and optical absorption", "method": {"name": "r²SCAN by independent particles, moved to HSE06's gap, without excitons, local fields, phonons or spin–orbit coupling", "program": "dft", "known_error": "We have no test on magnets, and in our tests on 54 other crystals with direct gaps over 1.2 eV, it missed the refractive index measured below the gap by 3% on average."}, "notes": ["HSE06 can hold up moments and open a false gap in a compound that is really a metal, as many with one d electron or a mixed valence are.", "The onsets share the error of HSE06's gap. In our tests on eight chalcogenides of divalent manganese, HSE06 missed the measured gap by 0.3 eV on average, and was about 1 eV too narrow in the one oxide.", "The remaining notes are on the crystal's structure and ground state.", "r²SCAN leaves the 4f electron of trivalent Ce at the Fermi level, which can make an insulator a metal. A partly filled 4f shell has several states in r²SCAN, and a calculation can end in one that is up to 0.1 eV per atom above the lowest.", "r²SCAN can choose the wrong magnetic order, or give one to a crystal that really has none."], "caution": "Some of these results are doubtful; see the notes after them.", "structure": {"cell": {"a": 7.46, "b": 7.864, "c": 10.53}, "sites": [["Li", "4a", 0, 0, 0], ["Li", "4c", 0.25, 0.25, 0.25], ["Ce", "4b", 0, 0, 0.5], ["Mn", "4d", 0.25, 0.25, 0.75], ["S", "8h", 0, 0.0182, 0.7533], ["S", "8i", 0.2459, 0.25, 0.0006]], "relaxed_in": "r²SCAN", "starting_structure": "a calculated one from the Alexandria database"}, "values": {"refractive_index_at_long_wavelengths": 2.68, "electronic_permittivity": 7.19, "refractive_index_at_589_nm": 2.84, "refractive_index_at_589_nm_by_polarisation": {"along a": 2.8, "along b": 2.48, "along c": 3.2}, "birefringence_at_long_wavelengths": 0.156, "birefringence_at_589_nm": 0.717, "abbe_number": null, "onset_of_direct_absorption_at_1_per_μm_eV": 1.35, "onset_above_band_gap_eV": 0.08, "onset_of_direct_absorption_at_10_per_μm_eV": 1.76, "direct_absorption_at_589_nm_per_μm": 21, "efficiency_of_an_ideal_solar_cell_0.5_μm_thick_by_direct_absorption_percent": 29.9}, "ground_state": {"method": "r²SCAN", "program": "dft", "energy_above_hull_meV_per_atom": 37, "magnetic_order": "antiferromagnetic"}, "notes_on_the_results": {"notes": ["Every transition is moved up by 0.99 eV, which makes the least direct gap 1.27 eV, as in HSE06. That is also its band gap.", "The transition across r²SCAN's least direct gap is forbidden or nearly so: its Kane energy 2|p|²/m is under 0.01 eV. No transition at that point up to 3.0 eV higher has a mean Kane energy of 1 eV.", "Some polarisation reaches 1 per μm at 1.31 eV, and at 1.55 eV all of them do, a spread of 0.24 eV. By axis, it is first reached at 1.39 eV along a, 1.31 eV along b and 1.55 eV along c.", "Up to 8 eV, the mean ε₂, smoothed by 0.1 eV, has peaks of 5.3 at 2.1 eV, 4.8 at 3.9 eV and 5.9 at 4.9 eV.", "Light of 589 nm lies above the direct gap, so the index there is the real part of a complex one, which we haven't tested and which can change fast with the wavelength. The mean index doesn't rise from 656 nm to 486, where it is 3.10 and 2.43, so it has no Abbe number.", "Sunlight (AM1.5G) offers 36.9 mA/cm² above the band gap of 1.27 eV, of which a film 500 nm thick on a mirror, with no reflection at its front, absorbs 33.6. With only the radiative loss of a perfect absorber with that gap, a film's efficiency would be 29.9%. That is as uncertain as the absorption near the edge.", "The shift exceeds the gap that it corrects, so the strength of the absorption near the edge is uncertain. Where that absorption is strong, the index is uncertain too, even at long wavelengths. In a magnet one shift for all transitions is crude, and those within an ion's own shell, which colour many such crystals, are missing. r²SCAN misplaces the f levels of Ce, so the transitions from or to them are unreliable.", "The remaining notes are on the crystal's structure and ground state.", "Calculated moments can open a gap as narrow as this crystal's in one that is really a metal, as r²SCAN's do in TaSe₂, though a real gap may also be wider.", "Its Ce comes out tetravalent, with no moment, which is doubtful in a compound without N, O, F or Cl: in our tests Ce was trivalent in all 30 such compounds that had a gap and a measured structure, though most of their formulas ask for that. So the real crystal, if it exists, may have moments on Ce, and then a narrower gap or none, whatever the method's usual error."]}, "run_times": {"this_property": ["HSE06 single point with band energies (32 atoms, 18 k-points, bands at 6 k-points, spin-polarised): 9.6 min on 32 vCPUs (Intel Xeon).", "r²SCAN single point with independent-particle optics, 2 runs (32 atoms, 64 k-points, spin-polarised): 59 s (1 k-point for the optics, 107 empty bands) and 44 min (188 empty bands, k·p interpolation between the k-points) on 16 vCPUs (Intel Xeon).", "Together these used 17 vCPU-hours."]}}